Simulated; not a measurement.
{"what": "The least recoil energy that knocks AlH off a surface, as in sputtering and in the ion step of plasma atomic layer etching", "surface": "bare Al(111), then modified (added H: 12 in the cell, or 14.5 per nm²)", "kick": "It's given to the group AlH, led by its Al, along the outward normal.", "series": "Other records change the material, its ending, the modifier, its coverage, the kicked atoms or the angle.", "method": "Born–Oppenheimer molecular dynamics in plane-wave PAW DFT, with r²SCAN in VASP, a cutoff of 400 eV and no dipole correction. It has a shifted 2×2 mesh, Gaussian smearing of 0.2 eV, whose free energy it follows, and the PAW files Al and H.", "search": "The kicked atoms are given one common velocity, and the rest start still, at 0 K. Velocity Verlet moves them on VASP's forces, with no thermostat and a time step that keeps each move under about 0.1 Å. As bonds stretch, the electrons are solved again from spin-polarised starts, and a lower state is taken. A trial near the threshold then goes back to about where that state became the lower. The energy that it still gains is added to the outward motion of the kicked atoms and their ligands. A trial ends once the leading atom has turned back, or has come clear, with whatever it carries, by 2.5 Å more than the covalent radii's sum and at least 4 Å, or by 0.8 Å less once it's over the whole slab and pulled by under 0.2 eV/Å. One that does neither in 1.6 ps or 700 steps, or that nears the slab's next image, counts as not leaving. One that is clear counts as leaving if it has energy to spare. That is its kinetic energy along the normal, less the binding that remains and the numerical drift of the total energy, of which a hot molecule, or one with atoms that weren't kicked, is charged only its rise's share. The binding comes from the slab and the fragment calculated apart, each neutral and as it stands. Kicks are tried until one that takes it off and one that doesn't lie within 6%. That assumes that a stronger kick never does less, which can fail where the atom runs into others or can take them with it. Where that seemed likely, a weaker kick was tried too.", "limits": "This is one site and one direction, and counts only the first flight. What leaves is taken to be neutral, and the electrons stay in their lowest state that was found. Their total spin is free to change, which a real flight may be too quick for, and would then cost more. There are no vibrations, which would spread the threshold, and no spin–orbit coupling, which would lower it for a heavy open-shell atom. It isn't the ion energy at which sputtering begins, since an ion passes on only part of its energy, and that has to be turned outwards.", "check_against_measurements": "Three thresholds in r²SCAN were checked against electron-beam damage. A threshold's largest part is the energy to free an atom, which was checked by 24 elements' cohesive energies, without zero-point or spin–orbit terms. In r²SCAN those are a mean of 0.36 eV (6%) off, and the differences between elements 0.51 eV (25%), of which 94% have the right sign. The three thresholds meet the marks that were set beforehand, but those differences miss theirs, of 20%, so a comparison between elemental solids is rough. Al's own cohesive energy is 3.61 eV, 6.5% over the measured one (Kittel, 2005). Its bonds to other elements weren't checked.", "slab": "Al₆₀H₁₂, over 83 Å². The slab was cut from the bulk crystal, with 5 atomic layers. The lowest 2 are held at the bulk's places. The modified layer is the lowest, in r²SCAN+rVV10 in our DFT code, of those that learned potentials proposed after 22,044 trial structures. A plasma leaves a layer that is less ordered, and often thicker. Its lattice is r²SCAN+rVV10's, from our DFT code. Its free atoms were relaxed in r²SCAN in VASP, to a largest force of 0.03 eV/Å.", "threshold_in_r²SCAN": {"eV": 4.04, "between_eV": [3.93, 4.146], "found": "where the spare energy vanishes, by interpolation", "the_Al_leaves_just_above_it_as": "AlH₄"}, "doubts": ["Some of these results are doubtful; see the notes after them."], "the_kicked_atoms": {"about": "In r²SCAN, before the kick. Bonds are judged by distance, up to 1.25 times the covalent radii's sum, but none is counted between a compound's cations, and only one for an H on a non-metal. Bader's charges scatter by about 0.1 e between like atoms.", "kicked_mass_Da": 28.0, "depth_of_the_Al_under_the_highest_atom_Å": 1.58, "bonds_to_the_rest_Å": {"Al–H": [1.65, 1.65, 1.66]}, "bonds_within_the_group_Å": {"Al–H": [1.58]}, "Bader_charges_e": {"the_kicked_Al": 2.18, "the_whole_group": 1.49, "mean_of_the_atoms_that_hold_it": {"H": -0.8}}}, "frozen_removal_energy": {"about": "The energy to take the kicked atoms far away with every atom frozen, theirs and the slab's, as single points on the r²SCAN structure. The slab and the free atoms are each neutral, and each the lowest that a few starting spins led to. The other methods start from r²SCAN's electronic states, and only rVV10 has long-range dispersion. Nothing relaxes, so it's more than a desorption energy.", "eV": {"r²SCAN": 4.91, "r²SCAN+rVV10": 5.03, "PBEsol": 4.69, "RPBE": 4.22}, "the_methods": "agree that it costs energy", "spread_eV": 0.81, "spread_%_of_r²SCAN's": 16.4, "moments_in_r²SCAN_μB": {"free AlH": 0, "the slab that is left": 0.0}}, "trials_in_r²SCAN": [{"kick_eV": 3.93, "outcome": "AlH₄ comes clear, but would fall back", "after_fs": 155, "steps_calculated": 93, "highest_rise_of_the_group's_centre_Å": 3.84, "kinetic_energy_along_the_normal_eV": 0.36, "binding_that_remains_eV": 0.69, "spare_eV": -0.31, "gained_by_changes_of_spin_state_eV": 0.01, "drift_of_the_total_energy_%_of_the_kick": -1.2}, {"kick_eV": 4.146, "outcome": "AlH₄ leaves", "after_fs": 142, "steps_calculated": 90, "highest_rise_of_the_group's_centre_Å": 4.0, "kinetic_energy_along_the_normal_eV": 0.61, "binding_that_remains_eV": 0.35, "spare_eV": 0.28, "gained_by_changes_of_spin_state_eV": 0.02, "drift_of_the_total_energy_%_of_the_kick": -0.7}, {"kick_eV": 4.308, "outcome": "AlH₄ leaves", "after_fs": 139, "steps_calculated": 89, "highest_rise_of_the_group's_centre_Å": 4.18, "kinetic_energy_along_the_normal_eV": 0.77, "binding_that_remains_eV": 0.32, "spare_eV": 0.47, "gained_by_changes_of_spin_state_eV": 0.03, "drift_of_the_total_energy_%_of_the_kick": -0.6}, {"kick_eV": 7.18, "outcome": "AlH₄ leaves", "after_fs": 78, "steps_calculated": 66, "highest_rise_of_the_group's_centre_Å": 4.07, "kinetic_energy_along_the_normal_eV": 3.48, "binding_that_remains_eV": 0.13, "spare_eV": 3.37, "gained_by_changes_of_spin_state_eV": 0.05, "drift_of_the_total_energy_%_of_the_kick": -0.3}], "the_slowest_flight_that_left": {"about": "In r²SCAN, after the kick of 4.146 eV. The rise, the kinetic energy and the pull are along the normal, for the centre of mass of the kicked atoms with any ligands that hung on them, less any that have broken away. Their moment is that within the PAW spheres, which hold only part of it.", "columns": ["fs", "rise_Å", "kinetic_energy_eV", "the_cell's_potential_energy_eV", "pull_back_eV_per_Å", "moment_μB"], "rows": [[9.99, 0.52, 3.38, 0.49, 2.26, 0.0], [22.38, 1.05, 2.12, 1.35, 2.87, 0.0], [36.94, 1.53, 1.38, 2.06, -0.57, 0.0], [52.04, 2.02, 1.51, 2.41, 0.14, 0.0], [69.55, 2.53, 0.84, 2.88, 2.02, 0.0], [92.38, 3.0, 0.59, 2.91, -0.06, 0.15], [116.72, 3.52, 0.67, 2.97, 0.94, 0.12], [141.55, 4.0, 0.44, 3.14, 0.39, 0.02]], "hardest_pull_eV_per_Å": 2.89, "at_a_rise_of_Å": 1.1, "as_AlH₄_comes_clear": {"angle_from_the_normal_deg": 8, "kinetic_energy_of_its_sideways_motion_eV": 0.01, "kinetic_energy_of_its_rotation_and_vibration_eV": 0.17, "kinetic_energy_of_the_slab_eV": 0.19, "largest_move_of_an_atom_of_the_slab_Å": 0.47}}, "tests_of_the_method": {"The frozen removal energy in r²SCAN on a shifted 4×4 mesh": {"eV": 4.9, "difference_eV": -0.02, "difference_%": -0.3}}, "structure": {"about": "In Å, with atoms counted from 0.", "cell": [[9.77, 0.0, 0.0], [-4.885, 8.461, 0.0], [0.0, 0.0, 27.4]], "symbols": ["Al", "Al", "Al", "Al", "Al", "Al", "Al", "Al", "Al", "Al", "Al", "Al", "Al", "Al", "Al", "Al", "Al", "Al", "Al", "Al", "Al", "Al", "Al", "Al", "Al", "Al", "Al", "Al", "Al", "Al", "Al", "Al", "Al", "Al", "Al", "Al", "Al", "Al", "Al", "Al", "Al", "Al", "H", "H", "Al", "Al", "Al", "Al", "Al", "Al", "Al", "Al", "Al", "Al", "Al", "Al", "Al", "Al", "Al", "Al", "Al", "Al", "H", "H", "H", "H", "H", "H", "H", "H", "H", "H"], "positions": [[-1.628, 2.82, 2.0], [-1.628, 5.64, 2.0], [-4.071, 7.051, 2.0], [0.814, 1.41, 2.0], [0.814, 4.23, 2.0], [3.256, 0.0, 2.0], [3.256, 2.82, 2.0], [3.256, 5.64, 2.0], [0.814, 7.051, 2.0], [5.699, 1.41, 2.0], [5.699, 4.23, 2.0], [8.141, 0.0, 2.0], [-0.814, 1.41, 4.303], [-0.814, 4.23, 4.303], [-3.256, 5.64, 4.303], [1.628, 0.0, 4.303], [1.628, 2.82, 4.303], [-0.814, 7.051, 4.303], [4.071, 1.41, 4.303], [4.071, 4.23, 4.303], [1.628, 5.64, 4.303], [6.513, 0.0, 4.303], [6.513, 2.82, 4.303], [4.071, 7.051, 4.303], [-0.018, 0.008, 6.672], [-0.014, 2.817, 6.672], [-2.463, 4.211, 6.657], [-2.472, 7.046, 6.623], [2.414, 1.41, 6.635], [-0.016, 5.648, 6.653], [-4.051, 7.062, 8.98], [0.801, 1.408, 9.092], [-1.655, 2.791, 9.025], [-1.644, 5.625, 8.953], [3.25, 0.008, 8.966], [0.8, 4.221, 8.987], [-3.216, 5.664, 11.397], [1.601, -0.02, 11.404], [2.436, 1.479, 13.9], [-0.822, 4.255, 11.219], [-0.817, 7.081, 11.235], [1.584, 2.965, 11.411], [1.795, 0.114, 13.238], [-0.081, -0.063, 12.018], [2.428, 4.23, 6.634], [2.433, 7.057, 6.689], [-0.006, 8.437, 6.657], [-0.033, 11.259, 6.632], [4.854, 5.637, 6.64], [2.426, 9.868, 6.656], [-1.658, 11.3, 9.016], [3.224, 5.616, 8.998], [0.809, 7.02, 9.012], [0.805, 9.903, 8.996], [5.69, 4.249, 8.971], [3.229, 8.458, 9.046], [-0.813, 9.917, 11.304], [4.075, 4.306, 11.377], [5.721, 4.232, 13.966], [1.59, 8.425, 11.31], [1.707, 11.25, 11.435], [4.047, 7.065, 11.25], [2.43, 4.375, 11.96], [5.743, 4.225, 15.548], [2.599, 7.311, 12.24], [6.472, 2.937, 13.269], [2.447, 1.528, 15.48], [2.437, 9.747, 12.038], [4.227, 4.225, 13.269], [6.463, 5.543, 13.259], [3.938, 1.553, 13.193], [1.495, 2.661, 13.213]], "held_atoms": [0, 1, 2, 3, 4, 5, 6, 7, 8, 9, 10, 11, 12, 13, 14, 15, 16, 17, 18, 19, 20, 21, 22, 23], "kicked_atoms": [58, 63], "direction_of_the_kick": [0, 0, 1], "moves_of_over_0.2_Å_by_the_end_of_the_trial_at_4.146_eV": {"Al 38": [-0.07, -0.02, 0.2], "Al 41": [0.06, 0.14, 0.2], "Al 58": [-0.14, -0.2, 4.05], "H 62": [0.25, -0.03, 0.34], "H 63": [1.16, -1.12, 2.71], "H 65": [-1.24, 2.22, 3.41], "H 66": [-0.08, -0.03, 0.2], "H 67": [-0.27, 0.14, 0.36], "H 68": [-0.03, -1.09, 4.71], "H 69": [-0.86, -0.02, 5.53]}}, "notes_on_the_results": {"doubts": ["At 3.93 eV much binding remained where the trajectory stopped, 0.69 eV (18% of the kick). That usually means that the fragment still shares charge with the slab, which r²SCAN exaggerates. Any further loss to the slab is neglected."]}, "run_times": ["r²SCAN relaxation in VASP (72 atoms): 1,194 s on 32 vCPUs (AMD EPYC).", "single point in VASP (r²SCAN), 8 runs (67 to 72 atoms): 132 to 526 s each on 32 vCPUs (AMD EPYC, Intel Xeon).", "single points of a free atom or molecule in VASP, in several spin states (r²SCAN), 5 runs (2 to 5 atoms): 26 to 72 s each on 16 vCPUs (AMD EPYC, Intel Xeon).", "a leg of a r²SCAN trajectory in VASP, 5 runs (72 atoms): 3,433 to 8,248 s each on 32 vCPUs (AMD EPYC, Intel Xeon).", "single points in VASP (r²SCAN, r²SCAN+rVV10, PBEsol, RPBE), 2 runs (70 to 72 atoms): 161 to 176 s each on 32 vCPUs (AMD EPYC).", "single points of a free atom or molecule in VASP, in several spin states (r²SCAN, r²SCAN+rVV10, PBEsol, RPBE) (2 atoms): 51 s on 16 vCPUs (Intel Xeon).", "r²SCAN single point in VASP, with Bader's charges by critic2 (72 atoms): 217 s on 32 vCPUs (Intel Xeon)."]}